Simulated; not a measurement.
{"formula": "Zr6PtSe2", "space_group": "P-62m", "property": "a calculation that gave no result", "of": {"calculation": "a search for hops corrected by DFT", "settings": {"ion": "Se", "by": "interstitial", "directions": 3}}, "method": {"name": "a search for hops corrected by DFT, for the crystal as relaxed in r²SCAN", "program": "UPET 0.3.1, and the DFT code"}, "structure": {"cell": {"a": 7.525, "c": 3.703}, "sites": [["Zr", "3f", 0.4158, 0, 0], ["Zr", "3g", 0.743, 0, 0.5], ["Pt", "1a", 0, 0, 0], ["Se", "2d", "1/3", "2/3", 0.5]], "relaxed_in": "r²SCAN", "starting_structure": "a calculated one from the Alexandria database"}, "ground_state": {"method": "r²SCAN", "program": "dft", "energy_above_hull_meV_per_atom": 50, "magnetic_order": "none"}, "notes_on_the_results": {"notes": ["No barrier is given for interstitial Se in all three directions, since DFT didn't settle the saddle in 10 steps from the learned potential's structure. The search ran in the learned potential PET-MAD, in a supercell of 54 atoms that repeats every 10.6 Å, with the crystal's lattice held. The interstitial is neutral, since the crystal is a metal. As the potential relaxes it in this supercell, without DFT, the interstitial can rest in several forms. Form A is at (0.29, 0.51, 0.00), with 5 Zr at 2.49 to 2.75 Å, 1 Pt at 3.31 Å and 2 Se at 2.79 Å. Form B, which is 0.35 eV higher, is at (0.00, 0.37, 0.50), with 5 Zr at 2.45 to 2.65 Å, 2 Pt at 3.33 to 3.37 Å and 2 Se at 2.83 Å. Form C, which is 0.50 eV higher, is a pair of Se atoms 3.09 Å apart that share one Se site. In r²SCAN, form A is the lowest, and form B is 0.30 eV higher and form C is 0.91 eV higher. Energies are counted from the interstitial's lowest form, and the potential's values, in the same supercell, are in brackets. Those values, all of the potential's other figures below and the lengths of the hops come from structures that the potential relaxed and DFT didn't. The interstitial's hops calculated in r²SCAN are one from form A to form A, in which 2 atoms move together, by 2.12 and 2.12 Å, with its saddle at 1.04 eV (0.39); one from form A to form A, of 2.82 Å along ⟨1 −1 0⟩, at 1.15 eV (0.73). DFT's steps broke off before they had settled the saddle at 1.04 eV, so that energy is only the last step's, and is no result. The potential's own energies, on structures that it relaxed and DFT didn't, give 0.73 eV in this supercell. Taken as they stand, DFT's give a path in all three directions at 1.15 eV. That figure comes from a run that broke down, so it is no result. In the supercell the potential has 0.39 eV for the saddle that limits its own easiest path, and on the same structures, with no atom moved, a second potential, PET-OMat, has 0.29 eV."]}, "run_times": {"this_calculation": ["The learned potential PET-MAD, relaxations and nudged elastic bands for an interstitial's hops, then single points of the smaller cell in PET-OMat (55 atoms, at least 12 paths, minima and saddles relaxed again with 217 atoms): 32 min on 16 vCPUs (AMD EPYC).", "The learned potential PET-MAD, finite-difference Hessian to precondition DFT's steps, 5 runs (55 atoms): 33 to 51 s each on 4 vCPUs (AMD EPYC), summing to 3.5 min.", "r²SCAN single point, 20 runs (55 atoms, 50 k-points): 76 s to 4.9 min each on 16 vCPUs, summing to 59 min.", "Together these used 25 vCPU-hours."]}}